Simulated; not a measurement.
{"formula": "MgIr2Sn", "space_group": "Fm-3m", "property": "plasma frequency and Fermi velocity", "method": {"name": "r²SCAN", "program": "The DFT code and BoltzTraP2 26.3.1", "known_error": "In our tests on 28 metals, its plasma frequencies missed the measured ones by 13% in the median and were mostly too high, most of all in the magnets Fe and FeSn, at 1.7 and 2.6 times the measured."}, "notes": ["BoltzTraP2 interpolated the bands from 680 irreducible k-points. The sums over the Fermi surface are at 300 K, without spin–orbit coupling. The plasma frequency is Drude's, unscreened. All electrons are taken to have one mean free path λ, which isn't calculated. Correlations that make electrons heavier are left out."], "values": {"plasma_frequency_eV": 4.35, "rms_fermi_velocity_1e5_m_per_s": 5.52, "resistivity_times_mean_free_path_1e-16_ohm_m2": 21.1}, "structure": {"cell": {"a": 6.308}, "sites": [["Mg", "4a", 0, 0, 0], ["Ir", "8c", 0.25, 0.25, 0.25], ["Sn", "4b", 0.5, 0.5, 0.5]], "relaxed_in": "r²SCAN", "starting_structure": "a calculated one from the Open Quantum Materials Database"}, "ground_state": {"method": "r²SCAN", "program": "dft", "energy_above_hull_meV_per_atom": 18, "magnetic_order": "none"}, "notes_on_the_results": {"notes": ["On their own k-mesh, these sums have 0.37 states per eV and atom at the Fermi level.", "The remaining notes are on the crystal's structure and ground state.", "Spin–orbit coupling takes the ground state's density of states at the Fermi level from 0.41 to 0.27 per eV per atom."]}, "run_times": {"this_property": ["r²SCAN single point with band energies, 7 runs (4 atoms, 9×9×9 k-mesh): from 6 s (bands at 56 k-points) to 11 s (bands at 320 k-points) on 4 vCPUs (AMD EPYC), summing to 59 s.", "BoltzTraP2, band interpolation and Boltzmann transport, 4 runs (4 atoms, 5 bands): from 14 s (286 irreducible k-points) to 23 s (680 irreducible k-points) on 4 vCPUs (AMD EPYC), summing to 68 s.", "Together these used 8.5 vCPU-minutes."]}}